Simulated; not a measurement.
{"property": "capture of carriers at a defect's level", "host": "zinc-blende InP", "formula": "InP", "space_group": "F-43m", "defect": "Re on a site of In", "symbol": "Re_In", "level": "(+2/+1)", "series": ["Capture at the levels of Re_In in zinc-blende InP", "Capture at the (+2/+1) level of Re_In in zinc-blende InP, alone and with a neighbouring defect", "Capture at the (+2/+1) level of defects on a site of In in zinc-blende InP", "Capture at the (+2/+1) level of Re on a cation's site, in several hosts"], "method": "Every value is calculated by DFT, and not measured, in our plane-wave PAW DFT code. Each is under its method's name: the screened hybrid HSE06; DD-r²SCAN, which is r²SCAN with a share of 1/ε∞ = 0.103 of unscreened exact exchange; the middle-range hybrid HISS; or plain r²SCAN, whose gap is too narrow. The cell has 216 sites, on r²SCAN's lattice, with one mean-value k-point and smooth cutoffs centred on 330 eV (HSE06 and HISS) and 420 eV (DD-r²SCAN and r²SCAN). Each charge's start came from a search of many sites, shapes and spins in r²SCAN and HSE06. HSE06 relaxed those starts. To find two states that a downhill path joins, one charge's structure is then given the other charge and relaxed. Each method relaxed both states at those spins, and followed each along the line through the minima, with closed shells kept unpolarised. Lower electronic states were searched for at both minima's structures, and not at the other points. The points take a looser SCF tolerance than the default, which moved a test's energy by under 0.2 meV. Where the carrier leaves its orbital on the defect, the difference of the two curves is extended as a straight line. Levels have Kumagai and Oba's correction (Phys. Rev. B 89, 195205), and count from that method's own band edges. The ions beyond the cell are added, as a second vibration that a point charge displaces, to the relaxation energies, Huang–Rhys factors, light, barriers and cross-sections. Cross-sections follow Alkauskas, Yan and Van de Walle (Phys. Rev. B 90, 075202), on each method's anharmonic curves. All take HSE06's electron–phonon coupling with the bands within 26 meV of the edge, uncorrected for the cell's charge, and a point charge's Sommerfeld factor at HSE06's harmonic mean mass. That analysis is by our own code. There is no spin–orbit coupling, dispersion term, vibrational entropy or narrowing of the gap by vibrations.", "lab_check": {"result": "This kind missed most of the marks that were set before it was compared with measurements. Only its levels passed. The figures are HSE06's, mostly for Si, Ge and GaN, and no gate oxide or silicon nitride was checked.", "levels": "Passed in HSE06 and DD-r²SCAN, and missed in the other two. 55 of 57 were found, and missed by 0.13 eV on average (10% of the gap), and by up to 0.67. DD-r²SCAN's missed by 0.13, HISS's by 0.18 and r²SCAN's by 0.28. Differences within a host missed by 0.14 eV, which is 90% of their mean size, though those over 0.2 eV had the right sign in 93% of pairs. The only three in oxides (Ga₂O₃ and ZnO) were all about 0.4 eV too shallow (34 to 71% of their depth). HSE06's gaps of GaN and AlN are 8% too narrow, and the other hybrids' 5 to 16% too wide. Oxides' gaps may be further off.", "relaxation_energies": "Missed. 20 were too large by 0.17 eV on average (53% of the measured mean), as an offset and not a factor, and the other hybrids' were larger still. In GaN about 0.07 eV of that comes from how the measured ones are defined. Changes within a host were good to 28%, and those over 0.1 eV had the right sign in 96% of pairs. Ten phonon energies were 37% too low, largely as they leave out the ions beyond the cell.", "light": "Missed. All 16 energies were too low, by 0.45 eV on average (17%; DD-r²SCAN's missed by 12% and HISS's by 11%) and by up to 1.3 in ZnO, though changes over 0.2 eV within a host all had the right sign. Ten widths in GaN were within 11% on average, but their order was unreliable.", "cross_sections": "Missed badly. 30 of 44 got a value. The 16 that release under three times their relaxation energy were off by a median factor of 10, and by up to 10⁵. The other 14 were off by a median factor of about 6,000, and by up to 10¹⁰ or more, nearly all too low, as were all 7 at attractive centres.", "barriers": "Missed. The cross-sections' own had a value for only 11, which missed by 0.02 eV on average, or as much as their size. Of the 16 classical barriers on the curves, 8 were under 0.1 eV, and the rest were 0.12 to 2.3 eV. So a high barrier or a small cross-section here doesn't show that the real capture is slow."}, "known_error": "A random sample, of 69 levels of 25 defects, was repeated in HSE06 in a cell about twice as large, at one k-point. In gaps over 2 eV the levels moved by 0.3% of the gap on average, the relaxation energies by 1.5% of their mean and the barriers by 5% of theirs. In narrower gaps those were 1.3%, 7% and 27%, the last mostly in a few cases. Cross-sections typically moved under twofold, but at worst by over 10⁵ (in Ge). By the later, fuller set of those repeats, about one in nine distances between the minima, and one in seven Huang–Rhys factors, moved by 10% or more. Searching 26 crossings in all coordinates changed their barriers by about 20% of their mean, and lowered 5 by over 0.1 eV. In a small cell, VASP's HSE06 repeated 172 sums of the two relaxation energies to 0.3% of their mean in the wider gaps, and to 0.5% in the narrower. In one more it ended in another electronic state, and was 55% higher. A barrier that rests on an extended curve is rough. Searching 47 defects again, with three times the random moves, found a state that was over 0.1 eV lower at 5 of their 154 stable charges (3%), all in oxides.", "definitions": "Q is the mass-weighted distance along the straight line from the higher charge's minimum (x = 0) to the lower's (x = 1). A charge's relaxation energy is its energy at the other's structure above its own minimum. Its phonon energy is from the cell's curvature along Q about that minimum, and its Huang–Rhys factor counts the phonons in its relaxation. A barrier on the curves is the least classical energy at which the two states meet, with the carrier at its band's edge. Tunnelling or a crossing off the line can make a real activation energy far lower, and a repulsive centre's field adds to it. Marcus's is (released − λ)²/4λ, for the mean relaxation energy λ, where the two are within twofold. A capture is inverted if it releases more than the final charge's relaxation energy. Light's energies are vertical ones, between the level and that band's edge. They're given where they lie in the gap and both charges keep the carrier on the defect, and don't show that it glows. A width is at half height, for a Gaussian. It takes one vibration along the line for all those in the cell, and so is narrower than they would give wherever soft and stiff ones both take part. A cross-section is for direct capture by many phonons alone, into one final structure, and is the coefficient over √(3kT/m), with the density-of-states mass. It leaves out capture through excited or hydrogen-like states, other vibrations, Auger capture and light, so a real one can be far larger. The carrier is taken to be in its band, though many oxides trap holes by themselves. A host's atom between the sites, with an empty site beside it, has sometimes just swung aside by about 1 Å, with its bonds whole. A small v is a vacancy.", "notes_with_values_in_HSE06_unless_they_name_another_method": ["Some of these results are doubtful; see the notes after them."], "band_gap_eV": {"HSE06": 1.35, "DD-r²SCAN": 1.48, "HISS": 1.73, "r²SCAN": 1.03}, "level_above_valence_band_eV": {"HSE06": 0.21, "DD-r²SCAN": 0.29, "HISS": 0.28, "r²SCAN": 0.09}, "distance_between_the_minima_u½Å": {"HSE06": 1.48, "DD-r²SCAN": 1.46, "HISS": 1.55, "r²SCAN": 1.35}, "longest_move_of_an_atom_Å": {"HSE06": 0.04, "DD-r²SCAN": 0.04, "HISS": 0.04, "r²SCAN": 0.04}, "part_of_each_relaxation_energy_from_ions_beyond_the_cell_eV": 0.03, "states": [{"charge": 2, "net_spin_μB": 2, "structure_in_HSE06": "One Re lies on a 4-fold site of In, with 4 P at 2.30 to 2.31 Å.", "relaxation_energy_eV": {"HSE06": 0.11, "DD-r²SCAN": 0.1, "HISS": 0.13, "r²SCAN": 0.09}, "phonon_energy_meV": {"HSE06": 17, "DD-r²SCAN": 17, "HISS": 18, "r²SCAN": 17}, "Huang_Rhys_factor": {"HSE06": 5.3, "DD-r²SCAN": 5.1, "HISS": 6.1, "r²SCAN": 4.3}}, {"charge": 1, "net_spin_μB": 1, "structure_in_HSE06": "One Re lies on a 4-fold site of In, with 4 P at 2.32 Å.", "relaxation_energy_eV": {"HSE06": 0.11, "DD-r²SCAN": 0.11, "HISS": 0.13, "r²SCAN": 0.09}, "phonon_energy_meV": {"HSE06": 18, "DD-r²SCAN": 18, "HISS": 19, "r²SCAN": 18}, "Huang_Rhys_factor": {"HSE06": 5.3, "DD-r²SCAN": 5.1, "HISS": 6.0, "r²SCAN": 4.4}}], "electron_capture": {"reaction": "Re_In(+2) + e⁻ → Re_In(+1)", "centre": "attractive", "energy_released_eV": {"HSE06": 1.14, "DD-r²SCAN": 1.19, "HISS": 1.45, "r²SCAN": 0.94}, "barrier_rests_on_an_extended_curve_in": "HSE06, DD-r²SCAN, HISS and r²SCAN", "barrier_on_the_curves_eV": {"HSE06": 2.02, "DD-r²SCAN": 2.35, "HISS": "over 2.5", "r²SCAN": 1.68}, "Marcus's_barrier_eV": {"HSE06": 2.4, "DD-r²SCAN": "over 2.5", "HISS": "over 2.5", "r²SCAN": 1.97}, "emitted_light_eV": {"HSE06": 1.03, "DD-r²SCAN": 1.08, "HISS": 1.32, "r²SCAN": 0.85}, "its_width_at_0_K_eV": {"HSE06": 0.12, "DD-r²SCAN": 0.12, "HISS": 0.13, "r²SCAN": 0.11}, "absorbed_light_that_frees_the_carrier_eV": {"HSE06": 1.25, "DD-r²SCAN": 1.3, "HISS": 1.57, "r²SCAN": 1.03}, "doubts_on_the_cross_section": "In HSE06 the capture releases over three times its relaxation energy, where one vibration gives far too little, and other routes usually take over. The coupling along the line is very weak, as it is where symmetry forbids it, so other vibrations, or a band just past the edge, may carry the capture. An attractive centre often captures much faster through its hydrogen-like states.", "direct_multiphonon_cross_section_at_300_K_cm²": {"HSE06": "under 1e-24", "DD-r²SCAN": "under 1e-24", "HISS": "under 1e-24", "r²SCAN": "under 1e-24"}, "in_HSE06": {"coupling_eV_per_u½Å": 0.0, "coupling_taken_at": "Re_In(+1)", "Sommerfeld_factor_at_300_K": 7.3}}, "hole_capture": {"reaction": "Re_In(+1) + h⁺ → Re_In(+2)", "centre": "repulsive", "energy_released_eV": {"HSE06": 0.21, "DD-r²SCAN": 0.29, "HISS": 0.28, "r²SCAN": 0.09}, "barrier_on_the_curves_eV": {"HSE06": 0.03, "DD-r²SCAN": 0.09, "HISS": 0.05, "r²SCAN": 0.0}, "Marcus's_barrier_eV": {"HSE06": 0.02, "DD-r²SCAN": 0.08, "HISS": 0.05, "r²SCAN": 0.0}, "emitted_light_eV": {"HSE06": 0.1, "DD-r²SCAN": 0.18, "HISS": 0.15}, "its_width_at_0_K_eV": {"DD-r²SCAN": 0.12}, "absorbed_light_that_frees_the_carrier_eV": {"HSE06": 0.32, "DD-r²SCAN": 0.39, "HISS": 0.41, "r²SCAN": 0.18}, "doubts_on_the_cross_section": "The coupling along the line is very weak, as it is where symmetry forbids it, so other vibrations, or a band just past the edge, may carry the capture.", "direct_multiphonon_cross_section_at_300_K_cm²": {"HSE06": 4.6e-21, "DD-r²SCAN": 1.7e-21, "HISS": 3e-21}, "its_range_among_the_hybrids_in_decades": 0.4, "in_HSE06": {"coupling_eV_per_u½Å": 0.0001, "coupling_taken_at": "Re_In(+1)", "Sommerfeld_factor_at_300_K": 0.081, "coefficient_at_300_K_cm³_per_s": 6.5e-14, "cross_section_cm²": {"150 K": 1.4e-21, "450 K": 7.4e-21}, "its_activation_energy_near_300_K_eV": 0.04}}, "agreement_between_methods": {"the_level_lies": {"in the gap's lower half": "HSE06, DD-r²SCAN, HISS and r²SCAN"}, "the_lower_barrier_on_the_curves_is": {"the hole's": "HSE06, DD-r²SCAN, HISS and r²SCAN"}, "the_electron's_capture_is": {"inverted": "HSE06, DD-r²SCAN, HISS and r²SCAN"}, "the_hole's_capture_is": {"inverted": "HSE06, DD-r²SCAN, HISS and r²SCAN"}, "range_of_λ_among_the_hybrids_as_percent_of_its_mean": 20}, "atoms_in_HSE06": {"orbital_that_takes_the_carrier": "By Löwdin's projections at x = 0.5 and one k-point, which can make like atoms differ, it has 54% on Re1 (mostly d), and 3% on the half of the atoms that is furthest from the defect.", "bonds_and_near_distances_that_change_most_Å_from_+2_to_+1": ["In6–P1 2.679 → 2.629", "In7–P1 2.679 → 2.629", "In1–P2 2.673 → 2.627", "In2–P3 2.673 → 2.627", "In4–P4 2.671 → 2.626", "In3–P4 2.671 → 2.627"], "columns": "atom | place at x = 0, in Å from the defect's middle | move to x = 1, in Å | moments at x = 0 and 1, in μB | Bader charges likewise", "nearest_atoms": ["Re1 | 0.00 0.00 0.00 | 0.00 0.00 0.00 | 1.17 0.63 | 0.69 0.65", "P1 | -1.33 1.33 -1.33 | -0.01 0.02 -0.01 | 0.05 0.02 | -0.80 -0.82", "P2 | -1.34 -1.33 1.33 | 0.00 -0.01 0.00 | 0.05 0.02 | -0.81 -0.82", "P3 | 1.33 -1.33 -1.34 | 0.00 -0.01 0.00 | 0.05 0.02 | -0.81 -0.82", "P4 | 1.33 1.34 1.33 | 0.00 0.01 0.00 | 0.05 0.02 | -0.81 -0.82", "In1 | 0.04 -2.95 2.95 | -0.02 0.02 -0.02 | 0.03 0.01 | 0.98 0.97", "In2 | 2.95 -2.95 0.04 | -0.02 0.02 -0.02 | 0.03 0.01 | 0.98 0.97", "In3 | -0.05 2.96 2.95 | 0.02 -0.02 -0.02 | 0.03 0.01 | 0.98 0.97", "In4 | 2.95 2.96 -0.05 | -0.02 -0.02 0.02 | 0.03 0.01 | 0.98 0.97", "In5 | -2.96 -2.95 -0.05 | 0.02 0.03 0.02 | 0.03 0.01 | 0.98 0.97", "In6 | -2.96 2.96 0.04 | 0.02 -0.02 -0.02 | 0.03 0.01 | 0.98 0.97", "In7 | 0.04 2.96 -2.96 | -0.02 -0.02 0.02 | 0.03 0.01 | 0.98 0.97"]}, "curves_in_HSE06": {"columns": "x | Q in u½Å | the cell's energy in eV above its own minimum, of Re_In(+2) | of Re_In(+1). Brackets mark a point that the curve leaves out, as one charge's electrons are changing their state there or before it, and a dash one that wasn't obtained.", "points": ["-6.30 | -9.30 | 2.578 | –", "-4.50 | -6.64 | 1.381 | –", "-2.86 | -4.22 | 0.583 | –", "-1.33 | -1.97 | 0.133 | (0.417)", "0.00 | 0.00 | 0.000 | 0.085", "0.25 | 0.37 | 0.005 | 0.048", "0.50 | 0.74 | 0.020 | 0.021", "0.75 | 1.11 | 0.045 | 0.005", "1.00 | 1.48 | 0.080 | 0.000", "2.27 | 3.36 | 0.431 | 0.148", "3.54 | 5.23 | 1.088 | 0.617", "4.77 | 7.04 | 2.052 | 1.418", "6.01 | 8.87 | (3.117) | 2.621"]}, "host_crystal": {"primitive_cell_Å": ["2.9534 -2.9534 0.0000", "-2.9534 0.0000 -2.9533", "2.9534 2.9534 0.0000"], "supercell_matrix": [[-3, -6, -3], [-3, 0, 3], [-3, 0, -3]], "nearest_image_Å": 17.7, "means_over_directions_in_r²SCAN": {"optical_permittivity": 9.74, "static_permittivity": 12.7, "mean_longitudinal_optical_phonon_meV": 42}, "masses_of_one_band_and_valley_in_HSE06": {"electron": {"density_of_states": 0.081, "harmonic_mean": 0.081}, "hole": {"density_of_states": 0.68, "harmonic_mean": 0.17}}}, "notes_on_the_results": {"notes_with_values_in_HSE06_unless_they_name_another_method": ["In this host bonds that should be equal can come out slightly unequal. "]}, "run_times": ["HSE06 relaxation and search for lower electronic states in our DFT code, 3 runs (216 atoms): 39 to 131 s each on one H100.", "HSE06 in our DFT code: both charges' relaxations, the points of both curves, and the searches for lower electronic states (216 atoms): 633 s on one H100.", "HSE06 relaxation of the perfect supercell, and band edges in the primitive cell, in our DFT code (216 atoms): 14 s on one H100.", "HSE06 electron–phonon couplings with the band edges in our DFT code (216 atoms): 255 s on one H100.", "DD-r²SCAN in our DFT code: both charges' relaxations, the points of both curves, and the searches for lower electronic states (216 atoms): 772 s on one H100.", "DD-r²SCAN relaxation of the perfect supercell, and band edges in the primitive cell, in our DFT code (216 atoms): 22 s on one H100.", "HISS in our DFT code: both charges' relaxations, the points of both curves, and the searches for lower electronic states (216 atoms): 669 s on one H100.", "HISS relaxation of the perfect supercell, and band edges in the primitive cell, in our DFT code (216 atoms): 26 s on one H100.", "r²SCAN in our DFT code: both charges' relaxations, the points of both curves, and the searches for lower electronic states (216 atoms): 3,465 s on 32 vCPUs (AMD EPYC 9755).", "r²SCAN relaxation of the perfect supercell, and band edges in the primitive cell, in our DFT code (216 atoms): 84 s on 32 vCPUs (Intel Xeon)."]}